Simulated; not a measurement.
{"formula": "U2Fe3IrP4", "space_group": "P-4m2", "property": "pair of antisites", "of": {"defect": "two of Fe, Ir and U on each other's sites", "charge": 0}, "method": {"name": "r²SCAN supercell, relaxed in a fixed cell", "program": "dft", "known_error": "It wasn't checked against measurement; in our tests larger cells changed it by up to 0.52 eV, and may change it by more where the two atoms aren't neighbours or leave their sites."}, "notes": ["An element's sites are numbered in the order in which the structure lists them.", "The values leave out spin–orbit coupling.", "The remaining notes are on the crystal's structure and ground state.", "r²SCAN puts the magnetic metals Cr, Fe and Co too low in energy beside many of their compounds, so one that has been made can seem unstable, most of all where that element is among its competing phases.", "A partly filled 5f shell has several states in r²SCAN, and a calculation can end in one that is up to 0.1 eV per atom above the lowest, with another gap and another ranking of the magnetic orders. In our tests, r²SCAN's volumes for metals with moments on uranium ran from 4% too small to 7% too large.", "DFT can miss strong correlation in the 5f bands of uranium, so the real states at the Fermi level may be quite different.", "r²SCAN can give a metal moments that are too large, or that the real one lacks, and can choose the wrong order."], "caution": "The crystal's structure or ground state is in some doubt; see the notes after the results.", "values": {"energy_to_exchange_two_nearby_atoms_eV": null}, "structure": {"cell": {"a": 3.977, "c": 9.019}, "sites": [["U", "2g", 0, 0.5, 0.2639], ["Fe", "1a", 0, 0, 0], ["Fe", "2g", 0, 0.5, 0.6141], ["Ir", "1b", 0.5, 0.5, 0], ["P", "1c", 0.5, 0.5, 0.5], ["P", "1d", 0, 0, 0.5], ["P", "2g", 0, 0.5, 0.8571]], "relaxed_in": "r²SCAN", "starting_structure": "a calculated one from the Alexandria database"}, "ground_state": {"method": "r²SCAN", "program": "dft", "energy_above_hull_meV_per_atom": 58, "magnetic_order": "antiferromagnetic"}, "notes_on_the_results": {"notes": ["Its energy isn't settled. It changes the moments of atoms over 5.0 Å away by up to 0.6 μB, so the supercell has left the crystal's magnetic state. In a supercell of 80 atoms that repeats every 11.2 Å, the calculation gave −0.12 eV for the exchange of Fe1–Ir (2.82 Å). The cell's net moment changed by 0.07 μB. A lone swap's energy in this crystal may be very different, so nothing here counts as a value. A learned potential (PET-OMat) gave DFT its first guess. Fe2–U (3.03 Å) and Fe2–U (3.01 Å) don't count, since on relaxing one of the two atoms goes back to its own site.", "The remaining notes are on the crystal's structure and ground state.", "The ground state's moments on uranium are the spins alone, without the orbital moments that spin–orbit coupling brings. The real moments on uranium, and their order, may be quite different, and in many such metals they vanish.", "In its magnetic order, a distortion strains the crystal by up to 0.3%, which is averaged out in the structure that is given."]}, "run_times": {"this_property": ["The learned potential PET-OMat, relaxations of a supercell with an antisite pair (80 atoms, 8 defect positions): 43 s on 16 vCPUs (Intel Xeon).", "r²SCAN relaxation in a fixed cell, 6 runs (80 atoms, 16 k-points, spin-polarised): from 13 min (4 steps) to 2.5 h (52 steps) on 16 vCPUs (Intel Xeon), summing to 5.8 h.", "r²SCAN single point, 18 runs (spin-polarised): from 2.3 min (80 atoms, 16 k-points) to 25 min (80 atoms, 5×5×5 k-mesh) on 16 vCPUs, summing to 2.3 h.", "r²SCAN single point (20 atoms, 64 k-points, spin-polarised): 58 s on 4 vCPUs (Intel Xeon).", "r²SCAN single point (80 atoms, 5×5×5 k-mesh, spin-polarised): 41 min on 32 vCPUs (Intel Xeon).", "Together these used 151 vCPU-hours.", "Its runs, timed or not, include those on the perfect crystal."]}}